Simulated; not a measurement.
{"formula": "KNaP3", "space_group": "Fmmm", "property": "orbital make-up of the electronic states", "method": {"name": "r²SCAN, with Löwdin's projections of the states", "program": "our DFT code", "known_error": "In our tests on 61 crystals, our DFT code and VASP agreed within 0.05 eV on a centre and 1 point on a share nine times in ten, but another choice of orbitals often changes a share by 10 to 60% of itself, and typically moves a centre by 0.1 eV, or by 0.3 for an early metal's d and 0.7 for a metal's p."}, "notes": ["Our DFT code projects the states on free atoms' orbitals, made orthogonal by Löwdin's method, and our own script averages over energy, so counts and shares are approximate.", "A shell's centre is the mean energy of the middle 80% of its filled states, over all its element's atoms, and its marks are the means around their 10% and 90% points. Its count includes its share of the bonds, so a formally empty shell has one too.", "Energies are from the valence-band top, and states are counted down to −17 eV. A shell may have gaps between its marks, so its centre is a mean and needn't be a level. Weight in a distant band can pull a mark far out, and the centre too.", "The shares of the highest filled and the lowest empty state are means over any states that are degenerate with them. Those within 0.3 eV can differ, since a flatter band nearby can outweigh that state."], "caution": "Some of these results are doubtful; see the notes after them.", "structure": {"cell": {"a": 8.962, "b": 8.939, "c": 12.286}, "sites": [["K", "8h", 0, 0.2153, 0], ["Na", "8f", 0.25, 0.25, 0.25], ["P", "8i", 0, 0, 0.321], ["P", "16n", 0.2063, 0, 0.4124]], "relaxed_in": "r²SCAN", "starting_structure": "a calculated one from the Open Quantum Materials Database"}, "values": {"filled_shells": {"K 3p": {"electrons_per_atom": 6.0, "centre_eV": -14.86, "lower_mark_eV": -15.1, "upper_mark_eV": -14.6}, "P 3p": {"electrons_per_atom": 3.8, "centre_eV": -3.58, "lower_mark_eV": -8.9, "upper_mark_eV": -0.9}}, "shares_within_0.3_eV_of_the_valence_band_top_percent": {"P 3p": 93, "the rest": 7}, "shares_within_0.3_eV_of_the_conduction_band_bottom_percent": {"P 3p": 57, "the rest": 43}, "shares_of_the_highest_filled_state_percent": {"P 3p": 93, "the rest": 7}, "shares_of_the_lowest_empty_state_percent": {"P 3p": 51, "the rest": 49}}, "ground_state": {"method": "r²SCAN", "program": "our DFT code", "energy_above_hull_meV_per_atom": 23, "magnetic_order": "none"}, "notes_on_the_results": {"notes": ["The highest energy at which K 3p holds most of the states is −14.74 eV, and the next band begins 0.60 eV above that.", "The rest of the states lies in shells that aren't named, such as most elements' outer s, or in no orbital, as between the atoms. At the conduction-band bottom it is so large that the named shells are a poor description. Most metals' empty p shells aren't projected on, so their neighbours' counts and shares take in part of that weight.", "The remaining notes are on the crystal's structure and ground state.", "At its size, the gap in r²SCAN is typically 20 to 40% too narrow, by our tests, and can be under half the real one."]}, "run_times": {"this_property": ["Our DFT code, r²SCAN single point with density of states (10 atoms, 5×5×5 k-mesh, 10×10×10 k-mesh for the density of states): 17 s on 16 vCPUs (Intel Xeon)."]}}